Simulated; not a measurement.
{"formula": "Hg3UF6", "space_group": "P-31m", "property": "band gap", "method": {"name": "HSE06, without phonons or spin–orbit coupling", "program": "dft", "known_error": "In our tests HSE06 left no gap in two magnets that are measured to have one of about 1 eV or more."}, "notes": ["The calculation keeps the crystal's symmetry, so it could miss a gap that needs orbitals or charges to order, or atoms to pair.", "The remaining notes are on the crystal's structure and ground state.", "A partly filled 5f shell has several states in r²SCAN, and a calculation can end in one that is up to 0.1 eV per atom above the lowest, with another gap and another ranking of the magnetic orders. In our tests against measurement, r²SCAN bound uranium's fluorides and chlorides too strongly, by 0.06 to 0.24 eV per atom, and most at its highest valences.", "The ground state's moments on uranium are the spins alone, without the orbital moments that spin–orbit coupling brings. The real moments on uranium, and their order, may be quite different, or they may vanish.", "r²SCAN+rVV10 can give a metal moments that are too large, or that the real one lacks, and can choose the wrong order."], "caution": "The crystal's structure or ground state is in some doubt; see the notes after the results.", "values": {"band_gap_eV": 0.0}, "structure": {"cell": {"a": 5.052, "c": 7.679}, "sites": [["Hg", "1a", 0, 0, 0], ["Hg", "2c", "1/3", "2/3", 0], ["U", "1b", 0, 0, 0.5], ["F", "6k", 0.3273, 0, 0.3354]], "relaxed_in": "r²SCAN+rVV10", "starting_structure": "a calculated one, made by putting other elements into a structure from the Materials Project or the Crystallography Open Database and relaxing it with the learned potential PET-OMat"}, "ground_state": {"method": "r²SCAN+rVV10", "program": "dft", "energy_above_hull_meV_per_atom": 0, "band_gap_eV": 0.0, "band_gap_with_spin_orbit_eV": 0.0, "magnetic_order": "ferromagnetic", "kind_of_order_is_decided_in_this_method": false}, "notes_on_the_results": {"notes": ["Neither spin has a gap at the Fermi level in HSE06.", "The remaining notes are on the crystal's structure and ground state.", "The magnetic order is undecided, since the lowest states are too close to rank with confidence.", "r²SCAN puts the filled 5f levels of uranium too high and the empty ones too low, which can close a gap, and then makes its magnetic order unreliable. Such salts are usually insulators, so the real crystal may well have a gap."]}, "run_times": {"this_property": ["HSE06 single point with band energies, 2 runs (10 atoms, 81 k-points, bands at 7 k-points, spin-polarised): 2.2 to 3.0 min each on 16 vCPUs (AMD EPYC).", "PBEsol+U single point, 3 runs (10 atoms, 18 k-points, spin-polarised): 4 to 6 s each on 4 vCPUs (Intel Xeon 6975P-C), summing to 15 s.", "PBEsol+U search for the lowest filling of the orbitals (10 atoms, 18 k-points, spin-polarised, light settings): 2.6 min on 4 vCPUs (Intel Xeon Platinum 8375C).", "Together these used 95 vCPU-minutes."]}}